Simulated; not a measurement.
{"formula": "C4H6O6", "space_group": "P-1", "property": "band gap", "method": {"name": "HSE06, without phonons or spin–orbit coupling, but for the values that name the coupling", "program": "dft", "known_error": "In our tests on crystals of molecules or rare-gas atoms, HSE06's gap was 2 to 4.6 eV narrower than our G₀W₀'s and 3.8 narrower than one measured band gap, though 0.3 above one edge of absorption."}, "notes": ["HSE06's band edges were sought on its k-mesh, at points where the ground state's bands lie at or near their edges, and where its own levels pointed to a narrower gap. So a place that symmetry doesn't fix is usually taken from those bands, and is only rough.", "Coordinates of k are in the reciprocal axes of the conventional cell."], "values": {"band_gap_eV": 5.79, "gap_type": "indirect", "valence_top_at": "near k = (0.11, 0.02, 0.22)", "conduction_bottom_at": "near k = (0.2, 0.3, −0.24)", "least_direct_gap_eV": 5.84, "least_direct_gap_at": "Γ", "band_gap_with_spin_orbit_eV": 5.79}, "structure": {"cell": {"a": 4.773, "b": 6.306, "c": 9.016, "alpha": 75.2, "beta": 89.53, "gamma": 78.42}, "sites": [["C", "2i", 0.0582, 0.2965, 0.3068], ["C", "2i", 0.0678, 0.8147, 0.8048], ["C", "2i", 0.1758, 0.1017, 0.1028], ["C", "2i", 0.1824, 0.6071, 0.6037], ["H", "2i", 0.0888, 0.5766, 0.1553], ["H", "2i", 0.1421, 0.9617, 0.7354], ["H", "2i", 0.2053, 0.1642, 0.3889], ["H", "2i", 0.4542, 0.6251, 0.8559], ["H", "2i", 0.4667, 0.693, 0.4615], ["H", "2i", 0.4599, 0.1034, 0.8749], ["O", "2i", 0.1826, 0.1771, 0.9631], ["O", "2i", 0.213, 0.4566, 0.2319], ["O", "2i", 0.2545, 0.4058, 0.615], ["O", "2i", 0.2785, 0.6662, 0.9083], ["O", "2i", 0.3024, 0.7618, 0.5177], ["O", "2i", 0.3748, 0.9476, 0.1874]], "relaxed_in": "r²SCAN+rVV10", "starting_structure": "a measured one from the Crystallography Open Database"}, "ground_state": {"method": "r²SCAN+rVV10", "program": "dft", "energy_above_hull_meV_per_atom": 125, "band_gap_eV": 4.47, "magnetic_order": "none"}, "notes_on_the_results": {"notes": ["Spin–orbit coupling doesn't change the gap in r²SCAN on this structure, and so is taken not to change HSE06's.", "The remaining notes are on the crystal's structure and ground state.", "Its volume ends 7% smaller than in the measured structure from which it began. The calculation leaves out thermal and zero-point expansion."]}, "run_times": {"this_property": ["HSE06 single point with band energies (32 atoms, 24 k-points, bands at 7 k-points): 15 s on 16 vCPUs (AMD EPYC).", "r²SCAN single point, 2 runs (32 atoms): 6 s (40 k-points) and 9 s (160 k-points) on 16 vCPUs (AMD EPYC).", "r²SCAN single point with band energies, 2 runs (32 atoms, 40 k-points): 11 s (bands at 140 k-points) and 11 s (bands at 46 k-points) on 16 vCPUs (Intel Xeon).", "r²SCAN+SOC single point with band energies (32 atoms, 40 k-points, with a search for the band edges over many further k-points): 11 s on 16 vCPUs (AMD EPYC).", "Together these used 17 vCPU-minutes.", "Of these, the runs added for a study of the band edges with spin–orbit coupling (methods run: r²SCAN, r²SCAN+SOC) used 13 vCPU-minutes.", "A calculation may also rest on runs that weren't added for it."]}}